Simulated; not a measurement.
{"formula": "Sr2UO5", "space_group": "P2_1/c", "property": "spin–orbit splittings at the band edges", "method": {"name": "r²SCAN with spin–orbit coupling", "program": "dft", "known_error": "In our tests on 11 semiconductors with no atom heavier than tellurium, r²SCAN's split-off energies were typically 5% under the measured ones (in Carrier and Wei, arXiv:cond-mat/0403409), while its gaps are usually too narrow, and its spin splittings have had only one test against measurement (Sakano et al., arXiv:1205.3005)."}, "notes": ["The bands, and so the gap, were made self-consistent with spin–orbit coupling, with no atom moved.", "The crystal has an inversion, which with time reversal keeps every level twofold, so no band's spins are split.", "Coordinates of k are in the reciprocal axes of the conventional cell.", "The remaining notes are on the crystal's structure and ground state.", "Where empty 5f levels set the gap, that in r²SCAN can be far narrower than a hybrid functional's, and we haven't tested it against measurement.", "With spin–orbit coupling a gap in r²SCAN is usually too narrow, so it needn't be nearer the real one than the gap without."], "structure": {"cell": {"a": 8.1, "b": 5.678, "c": 11.928, "beta": 108.52}, "sites": [["Sr", "4e", 0.1566, 0.0689, 0.3186], ["Sr", "4e", 0.339, -0.0011, 0.6377], ["U", "2a", 0, 0, 0], ["U", "2b", 0.5, 0, 0], ["O", "4e", 0.0184, 0.2401, 0.6207], ["O", "4e", 0.1081, 0.7086, 0.642], ["O", "4e", 0.2507, 0.1538, 0.9986], ["O", "4e", 0.3948, 0.7019, 0.9262], ["O", "4e", 0.4449, 0.1703, 0.8349]], "relaxed_in": "r²SCAN", "starting_structure": "a calculated one from the Materials Project"}, "values": {"r²SCAN_gap_without_the_coupling_eV": 2.43, "r²SCAN_gap_with_the_coupling_eV": 2.11, "valence_top_at": "Γ", "conduction_bottom_at": "zone-boundary point k = (0, 0.5, 0.5)", "valence_spin_splitting_meV": 0, "valence_spin_splitting_coefficient_α_eV_Å": 0, "conduction_spin_splitting_meV": 0, "conduction_spin_splitting_coefficient_α_eV_Å": 0}, "ground_state": {"method": "r²SCAN", "program": "dft", "energy_above_hull_meV_per_atom": 0, "magnetic_order": "none"}, "notes_on_the_results": {"notes": ["Without the coupling, neither edge is a threefold level that lies clear of the other bands, so no split-off energy is given."]}, "run_times": {"this_property": ["r²SCAN+SOC single point with band energies (32 atoms, 18 k-points, with a search for the band edges over many further k-points): 27 min on 16 vCPUs (AMD EPYC)."]}}